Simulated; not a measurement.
{"formula": "Ba4InBi", "space_group": "C2/c", "property": "Bader charges", "method": {"name": "r²SCAN, with Bader's analysis of the density", "program": "our DFT code", "known_error": "In our tests on over 100 crystals, our DFT code's and VASP's mean charges of an element differed by 0.01 e in the median, and by about 0.3 e at most, in perchlorates, where our DFT code's match a calculation with all the electrons."}, "notes": ["A Bader charge is not an oxidation state: in a salt it's usually smaller, and in an alloy it also counts how the atoms share the space.", "Our own script averages the atoms' charges, and gives any maximum of the density on a bond between two like atoms of a non-metal or metalloid to those atoms.", "Electrons between the atoms, as in an electride, count as an atom's unless the density has a maximum there.", "The values leave out spin–orbit coupling."], "caution": "The crystal's structure or ground state is in some doubt; see the notes after the results.", "structure": {"cell": {"a": 11.088, "b": 15.8, "c": 7.957, "beta": 122.4}, "sites": [["Ba", "8f", 0.1229, 0.179, 0.0906], ["Ba", "8f", 0.1976, 0.4414, 0.2723], ["In", "4e", 0, 0.9994, 0.25], ["Bi", "4e", 0, 0.6348, 0.25]], "relaxed_in": "r²SCAN", "starting_structure": "a calculated one from the Alexandria database"}, "values": {"mean_charges_e": {"Ba": 0.97, "In": -1.91, "Bi": -1.98}, "mean_basin_volumes_Å3": {"Ba": 42.2, "In": 57.2, "Bi": 68.2}}, "ground_state": {"method": "r²SCAN", "program": "our DFT code", "energy_above_hull_meV_per_atom": 58, "magnetic_order": "ferromagnetic", "kind_of_order_is_decided_in_this_method": false}, "notes_on_the_results": {"notes": ["The remaining notes are on the crystal's structure and ground state.", "The magnetic order is undecided, since a rougher run with opposed spins, which are slight within the atomic spheres, ended near or below parallel spins and wasn't followed up. DFT often gives a metal weak moments that the real one lacks, so this one's may not be real."]}, "run_times": {"this_property": ["Our DFT code, r²SCAN single point with Bader charges (12 atoms, 175 k-points, spin-polarised): 76 s on 16 vCPUs (AMD EPYC)."]}}